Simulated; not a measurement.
{"formula": "BaAlSi2", "space_group": "Pnma", "property": "Bader charges", "method": {"name": "r²SCAN, with Bader's analysis of the density", "program": "our DFT code", "known_error": "In our tests on over 100 crystals, our DFT code's and VASP's mean charges of an element differed by 0.01 e in the median, and by about 0.3 e at most, in perchlorates, where our DFT code's match a calculation with all the electrons."}, "notes": ["Sites are numbered by element in the order of the structure's list, and are given only where an element's atoms differ by 0.05 e or more.", "A Bader charge is not an oxidation state: in a salt it's usually smaller, and in an alloy it also counts how the atoms share the space.", "Our own script averages the atoms' charges, and gives any maximum of the density on a bond between two like atoms of a non-metal or metalloid to those atoms.", "Electrons between the atoms, as in an electride, count as an atom's unless the density has a maximum there."], "caution": "The crystal's structure or ground state is in some doubt; see the notes after the results.", "values": {"mean_charges_e": {"Ba": 1.23, "Al": 1.67, "Si": -1.45}, "charges_of_unlike_sites_e": {"Si1": -0.58, "Si2": -1.33, "Si3": -1.47, "Si4": -2.42}, "mean_basin_volumes_Å3": {"Ba": 27.4, "Al": 9.3, "Si": 29.5}}, "structure": {"cell": {"a": 15.386, "b": 4.164, "c": 11.935}, "sites": [["Ba", "4c", 0.0785, 0.25, 0.2474], ["Ba", "4c", 0.2913, 0.25, 0.0316], ["Al", "4c", 0.0482, 0.25, 0.933], ["Al", "4c", 0.3375, 0.25, 0.3206], ["Si", "4c", 0.0353, 0.25, 0.529], ["Si", "4c", 0.0905, 0.25, 0.7199], ["Si", "4c", 0.2444, 0.25, 0.7564], ["Si", "4c", 0.3871, 0.25, 0.5177]], "relaxed_in": "r²SCAN", "starting_structure": "a calculated one from the Alexandria database"}, "ground_state": {"method": "r²SCAN", "program": "our DFT code", "energy_above_hull_meV_per_atom": 59, "magnetic_order": "none"}, "notes_on_the_results": {"notes": ["The remaining notes are on the crystal's structure and ground state.", "The ground state's bands, in r²SCAN, touch or overlap only slightly, and that functional can close a real gap."]}, "run_times": {"this_property": ["Our DFT code, r²SCAN single point with Bader charges (32 atoms, 144 k-points): 31 s on 16 vCPUs (AMD EPYC)."]}}